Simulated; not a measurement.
{"material": "amorphous SiO₂/largely crystalline HfO₂ with an oxide layer of 75% Li and 25% V", "family": "dipole layers between amorphous silica and largely crystalline hafnia", "design": {"dopant": "V", "codopant": "Li", "share": 75}, "added_cations_1e14_per_cm2": {"Li": 5.44, "V": 1.81}, "method": "Learned potentials made this structure. NEP89 quenched the two films, and PET-MAD relaxed them, and then, with every mass set to 25 u, melted the middle of the stack at 5000 K, held it at 3200 K for 4.5 ps, cooled it to 1400 K in 9 ps and then to 100 K, and relaxed it. r²SCAN at 500 eV (PAW, Γ point, dipole correction) then relaxed it for up to 12 steps, towards 0.12 eV/Å. Atoms tagged 0 stayed where the potentials put them, and those tagged 2 moved as one body. The undoped stacks' and crystalline oxides' values were calculated beforehand in the DFT code, with the same PAW files. A threshold shift is the vacuum step of a blank, which is the same stack with a layer of HfO₂, less this stack's.", "check_against_measurements": "This method missed its check: for six elements, differences between mean shifts were 0.32 V off, where 0.25 was allowed and predicting no change gives 0.44. That supports a large change's direction, and not its size. The other quantities are unchecked. No measured shift was compared for Li. No measured shift was compared for V.", "limits": "There is no silicon channel, gate metal or fixed charge, and the layer was put at the interface by hand. The potentials have no explicit long-range electrostatics. PET-MAD's energies favour large dipoles more than r²SCAN's do, so it probably exaggerates differences between layers. The slab's free faces can set its gap. The melt's height is fixed by an assumed volume for each oxide, which the added thickness mostly repeats.", "note": "This is one small glass. Its step scatters from glass to glass by 0.6 to 1.2 V, depending on the layer, so only the mean of many is a prediction. A state's shares are as the DFT code divides it among the atoms, and another division would give other shares.", "zero_of_the_shifts": "The blank only adds HfO₂ to HfO₂, which should shift nothing, yet its vacuum step lies 0.26 ± 0.05 V from that of the stack with no layer, for an unknown cause. So the zero of these shifts is unsure by about that much, and those from the blank were mostly more negative than the measured ones.", "threshold_shift_of_all_cells_V": {"mean": -0.813, "standard_error": 0.087, "cells": 126, "mean_from_the_stack_with_no_layer": -0.547}, "r2SCAN": {"vacuum_step_hafnia_less_silica_eV": -0.03, "slab_gap_eV": 2.415, "highest_filled_state_shares": {"Si": 0.02, "O": 0.93, "Hf": 0.02, "Li": 0.02, "V": 0.0}, "lowest_empty_state_shares": {"Si": 0.01, "O": 0.25, "Hf": 0.01, "Li": 0.0, "V": 0.72}, "threshold_shift_V": -1.498, "largest_force_left_eV_per_angstrom": 0.118, "dopants": {"Li": {"effective_coordination_number": 3.35, "oxygen_bond_angstrom": 1.951, "share_of_its_oxygens_on_Si": 0.53, "share_of_its_oxygens_on_Hf": 0.47}, "V": {"effective_coordination_number": 3.71, "oxygen_bond_angstrom": 1.724, "share_of_its_oxygens_on_Si": 0.38, "share_of_its_oxygens_on_Hf": 0.38}}, "Si_O_Si_bridges": 42, "oxygens_on_one_Si": 11, "O_O_bonds": 0}, "structure_from_the_learned_potentials": {"cell_angstrom": [10.5, 10.5, 28.0], "elements": "Si O O O O O O O O O Si O Si O O Si Si Si O O O O Si O O O O O Si O O Si O O O Si Si O O O O O O O O Si O Si O O Si Si Si O Si Si Si Si O O Si O O Si O O O Si O O Si O O O Hf Hf Hf O O Hf Hf O O O O Hf O O O Hf O O Hf O O O Hf O O Hf Hf Hf O Hf O O O O Hf O Hf O O O Hf Hf O O O O Hf O Hf O Hf O O O O Hf O O O O O O O Hf O O O O Hf Hf O O O Li O V Li Li O Li O O V Li O Li", "tags": "1011111110001011000010010010010011111100010010001011111110001100110001112112111111112222111212121212212112212222211121222121221212221121112112221111111111111111", "positions_angstrom": [[6.74, 1.884, 12.477], [1.604, 3.578, 8.626], [9.13, 1.392, 9.821], [2.731, 3.101, 10.994], [7.259, 5.834, 12.183], [7.977, 9.625, 9.711], [9.095, 0.377, 14.023], [5.94, 7.478, 13.886], [5.462, 9.226, 10.551], [5.848, 6.997, 8.988], [1.526, 3.075, 7.093], [8.261, 9.441, 5.361], [9.518, 2.187, 11.208], [1.726, 1.472, 7.027], [9.748, 6.553, 11.828], [0.787, 6.755, 11.273], [8.939, 3.014, 6.008], [4.393, 4.19, 7.035], [9.164, 0.213, 7.484], [5.529, 4.785, 5.976], [2.792, 9.801, 10.156], [5.599, 0.946, 6.19], [9.341, 0.075, 5.867], [0.852, 7.88, 10.031], [7.541, 5.536, 7.546], [2.897, 3.779, 6.429], [3.634, 4.084, 13.204], [0.413, 10.182, 5.605], [8.28, 0.438, 8.805], [1.515, 7.242, 12.599], [4.138, 5.215, 8.267], [7.196, 8.347, 5.994], [10.47, 3.398, 10.7], [7.694, 8.32, 11.808], [3.282, 1.411, 13.04], [0.15, 0.966, 13.86], [1.929, 8.725, 9.229], [6.777, 1.734, 14.116], [1.435, 9.415, 7.845], [3.192, 10.084, 5.957], [8.231, 4.339, 5.304], [10.488, 1.457, 12.283], [5.116, 2.912, 7.73], [6.744, 0.899, 8.52], [8.307, 6.681, 9.774], [7.1, 5.345, 5.986], [7.702, 2.66, 7.031], [7.386, 6.855, 8.49], [3.452, 7.859, 8.99], [7.171, 6.848, 5.306], [1.477, 3.826, 10.247], [4.423, 6.329, 9.4], [3.735, 2.724, 12.295], [8.11, 2.638, 11.927], [4.256, 9.317, 9.556], [8.208, 6.843, 11.378], [7.013, 9.542, 11.015], [1.708, 10.411, 6.589], [7.702, 8.119, 7.523], [9.097, 1.572, 5.216], [4.34, 4.706, 14.553], [3.686, 8.686, 12.941], [4.488, 10.1, 8.186], [6.295, 1.896, 7.328], [1.421, 5.429, 10.602], [0.309, 2.082, 15.027], [5.653, 8.899, 6.011], [4.717, 10.113, 6.577], [10.487, 3.394, 6.518], [4.145, 6.078, 10.883], [6.795, 6.126, 13.749], [8.121, 6.177, 14.649], [4.708, 6.003, 22.784], [1.005, 5.907, 19.122], [2.585, 7.63, 18.734], [6.147, 9.506, 21.257], [0.078, 5.932, 17.019], [3.786, 6.221, 14.492], [3.698, 0.905, 16.927], [7.684, 0.863, 18.612], [10.413, 9.258, 17.479], [3.565, 5.942, 18.474], [6.374, 2.507, 19.147], [6.866, 5.967, 19.126], [2.267, 6.005, 22.733], [0.897, 2.505, 21.252], [9.959, 9.504, 22.784], [5.032, 0.756, 20.966], [6.136, 7.959, 17.144], [5.01, 2.598, 17.241], [8.777, 9.646, 18.544], [10.281, 7.755, 20.969], [5.158, 9.701, 17.131], [5.033, 7.754, 20.97], [3.667, 2.72, 18.7], [10.283, 4.256, 20.968], [10.415, 2.507, 17.13], [2.267, 2.505, 22.725], [6.904, 0.368, 11.876], [8.813, 4.253, 22.361], [6.15, 2.504, 21.262], [7.675, 4.125, 18.61], [9.959, 6.004, 22.784], [7.44, 7.846, 18.587], [0.398, 6.33, 15.12], [5.032, 4.253, 20.97], [2.308, 0.752, 20.77], [3.632, 9.324, 18.417], [0.898, 6.006, 21.258], [2.267, 9.508, 22.73], [3.56, 4.252, 22.358], [7.518, 2.507, 22.74], [7.56, 4.25, 20.777], [2.796, 8.302, 15.427], [2.416, 4.323, 18.686], [1.14, 8.164, 14.484], [7.56, 0.76, 20.777], [1.149, 2.46, 19.022], [7.559, 7.754, 20.776], [4.708, 9.504, 22.781], [3.561, 0.753, 22.356], [9.098, 7.288, 17.554], [6.147, 6.003, 21.26], [6.515, 3.929, 17.054], [3.562, 7.753, 22.359], [7.517, 9.508, 22.73], [6.324, 9.648, 19.111], [2.31, 4.256, 20.771], [9.161, 4.422, 17.143], [8.812, 7.754, 22.36], [9.961, 2.503, 22.781], [10.281, 0.754, 20.966], [6.266, 0.937, 17.082], [1.235, 4.164, 17.044], [4.708, 2.502, 22.784], [8.977, 2.433, 18.732], [1.2, 9.49, 19.172], [2.417, 0.755, 18.554], [7.518, 6.006, 22.732], [8.722, 1.245, 16.582], [10.117, 8.916, 15.561], [2.31, 7.754, 20.775], [0.897, 9.505, 21.256], [8.813, 0.754, 22.36], [4.115, 3.708, 15.807], [1.174, 10.197, 13.791], [1.218, 7.683, 17.313], [2.605, 10.321, 12.417], [5.371, 2.565, 11.92], [7.857, 0.654, 15.155], [3.276, 6.06, 12.497], [8.32, 7.917, 15.498], [5.974, 4.813, 14.279], [3.337, 0.687, 14.828], [0.844, 0.62, 17.267], [4.819, 9.616, 15.137], [4.295, 8.144, 14.341], [7.536, 4.684, 15.732], [7.354, 9.652, 15.454], [9.719, 5.758, 13.828]]}, "structure_after_r2SCAN": {"cell_angstrom": [10.5, 10.5, 28.0], "elements": "Si O O O O O O O O O Si O Si O O Si Si Si O O O O Si O O O O O Si O O Si O O O Si Si O O O O O O O O Si O Si O O Si Si Si O Si Si Si Si O O Si O O Si O O O Si O O Si O O O Hf Hf Hf O O Hf Hf O O O O Hf O O O Hf O O Hf O O O Hf O O Hf Hf Hf O Hf O O O O Hf O Hf O O O Hf Hf O O O O Hf O Hf O Hf O O O O Hf O O O O O O O Hf O O O O Hf Hf O O O Li O V Li Li O Li O O V Li O Li", "tags": "1011111110001011000010010010010011111100010010001011111110001100110001112112111111112222111212121212212112212222211121222121221212221121112112221111111111111111", "positions_angstrom": [[6.782, 1.848, 12.404], [1.604, 3.578, 8.626], [9.143, 1.439, 9.734], [2.809, 3.064, 10.88], [7.222, 5.709, 11.883], [8.017, 9.61, 9.685], [9.104, 0.216, 13.782], [5.96, 7.314, 13.542], [5.488, 9.178, 10.52], [5.848, 6.997, 8.988], [1.526, 3.075, 7.093], [8.261, 9.441, 5.361], [9.57, 2.124, 11.155], [1.726, 1.472, 7.027], [9.772, 6.462, 11.747], [0.806, 6.722, 11.221], [8.939, 3.014, 6.008], [4.393, 4.19, 7.035], [9.164, 0.213, 7.484], [5.529, 4.785, 5.976], [2.795, 9.789, 10.136], [5.599, 0.946, 6.19], [9.341, 0.075, 5.867], [0.85, 7.85, 9.984], [7.541, 5.536, 7.546], [2.897, 3.779, 6.429], [3.533, 3.982, 13.136], [0.413, 10.182, 5.605], [8.28, 0.438, 8.805], [1.548, 7.207, 12.523], [4.138, 5.215, 8.267], [7.196, 8.347, 5.994], [10.534, 3.367, 10.755], [7.747, 8.259, 11.748], [3.364, 1.295, 12.822], [0.173, 0.76, 13.66], [1.936, 8.708, 9.216], [6.822, 1.64, 14.018], [1.435, 9.415, 7.845], [3.192, 10.084, 5.957], [8.231, 4.339, 5.304], [10.553, 1.205, 12.06], [5.116, 2.912, 7.73], [6.744, 0.899, 8.52], [8.402, 6.706, 9.686], [7.1, 5.345, 5.986], [7.702, 2.66, 7.031], [7.386, 6.855, 8.49], [3.462, 7.845, 8.988], [7.171, 6.848, 5.306], [1.518, 3.799, 10.241], [4.432, 6.317, 9.403], [3.787, 2.67, 12.188], [8.186, 2.586, 11.902], [4.266, 9.305, 9.551], [8.247, 6.786, 11.286], [7.046, 9.49, 10.979], [1.708, 10.411, 6.589], [7.702, 8.119, 7.523], [9.097, 1.572, 5.216], [4.234, 4.7, 14.436], [3.602, 8.584, 12.78], [4.488, 10.1, 8.186], [6.295, 1.896, 7.328], [1.464, 5.404, 10.561], [0.224, 1.986, 14.722], [5.653, 8.899, 6.011], [4.717, 10.113, 6.577], [10.487, 3.394, 6.518], [4.172, 6.047, 10.881], [6.762, 5.927, 13.462], [8.136, 5.894, 14.289], [4.617, 5.805, 22.264], [0.97, 5.786, 18.58], [2.517, 7.515, 18.218], [6.056, 9.308, 20.737], [0.028, 5.752, 16.646], [3.681, 6.22, 14.343], [3.706, 0.727, 16.454], [7.63, 0.594, 18.154], [10.272, 9.202, 17.017], [3.523, 5.833, 18.042], [6.274, 2.281, 18.619], [6.784, 5.75, 18.585], [2.175, 5.807, 22.212], [0.805, 2.307, 20.732], [9.868, 9.307, 22.264], [4.941, 0.558, 20.446], [5.95, 7.728, 16.645], [5.022, 2.347, 16.817], [8.692, 9.359, 18.224], [10.19, 7.557, 20.449], [4.988, 9.463, 16.684], [4.942, 7.556, 20.45], [3.619, 2.482, 18.261], [10.191, 4.058, 20.448], [10.405, 2.343, 16.774], [2.175, 2.307, 22.205], [6.924, 0.344, 11.779], [8.722, 4.055, 21.841], [6.059, 2.307, 20.742], [7.615, 3.91, 18.101], [9.868, 5.806, 22.263], [7.326, 7.624, 18.046], [0.501, 6.12, 14.776], [4.941, 4.056, 20.449], [2.217, 0.554, 20.25], [3.553, 9.254, 18.14], [0.806, 5.808, 20.738], [2.175, 9.31, 22.21], [3.469, 4.054, 21.838], [7.426, 2.309, 22.22], [7.469, 4.052, 20.257], [3.234, 8.42, 15.504], [2.471, 4.157, 18.16], [1.438, 7.947, 14.514], [7.469, 0.562, 20.257], [1.09, 2.293, 18.555], [7.468, 7.556, 20.256], [4.616, 9.306, 22.261], [3.469, 0.555, 21.835], [9.012, 7.117, 17.026], [6.056, 5.805, 20.739], [6.573, 3.585, 16.502], [3.47, 7.555, 21.839], [7.426, 9.31, 22.21], [6.207, 9.444, 18.57], [2.219, 4.058, 20.251], [9.14, 4.229, 16.71], [8.72, 7.556, 21.84], [9.87, 2.305, 22.261], [10.19, 0.556, 20.446], [6.315, 0.65, 16.541], [1.197, 3.986, 16.616], [4.617, 2.304, 22.264], [8.882, 2.226, 18.262], [1.065, 9.259, 18.66], [2.412, 0.588, 18.102], [7.426, 5.808, 22.212], [8.877, 0.671, 16.329], [10.201, 8.698, 15.091], [2.218, 7.556, 20.255], [0.806, 9.307, 20.736], [8.722, 0.556, 21.84], [4.004, 3.782, 15.755], [1.336, 10.116, 13.73], [1.186, 7.6, 16.722], [2.578, 10.252, 12.216], [5.437, 2.585, 11.847], [7.821, 0.315, 14.927], [3.21, 6.025, 12.412], [8.568, 7.618, 15.032], [5.849, 4.714, 14.039], [3.165, 0.452, 14.505], [0.898, 0.449, 16.804], [5.098, 9.653, 14.592], [4.473, 8.146, 14.083], [7.635, 4.275, 15.215], [7.513, 9.248, 15.089], [9.8, 5.544, 13.534]]}, "run_times": ["melt and quench of 2 cells with the learned potential PET-MAD, 64 runs (160 atoms): 2,052 to 5,844 s each on 4 vCPUs (AMD EPYC, Intel Xeon).", "r²SCAN relaxation, 127 runs (160 atoms): 99 to 671 s each on 16 vCPUs (AMD EPYC, Intel Xeon).", "HSE06 single point, 4 runs (160 atoms): 463 to 882 s each on 16 vCPUs (AMD EPYC, Intel Xeon)."]}